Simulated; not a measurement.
{"formula": "CaCuTi(PO4)3", "space_group": "R3c", "property": "phonon spectrum", "method": {"name": "harmonic phonons by finite displacements in r²SCAN", "program": "Our DFT code for the forces and phonopy 4.13 for the interpolation, with our own scripts for the force constants and sums", "known_error": "In our tests of r²SCAN, 11 of 136 crystals with a measured structure had an imaginary mode, and in 7 crystals whose lowest mode was at 20i to 73i cm⁻¹, VASP's lay within 9 cm⁻¹ of it."}, "notes": ["The force constants are from frozen waves at 4 distinct wavevectors, on a superlattice that is at least 17 Å across.", "The LO–TO splitting is from Born charges and ε∞ found by perturbation theory in our DFT code with PBEsol+U, on the crystal as relaxed in PBEsol+U, with a U of 7 eV on Cu, so the longitudinal modes and the highest frequency are less sure than the rest.", "The optical frequencies at Γ are without the shift of the longitudinal modes.", "The zone's boundary is listed only where a wave doubles the cell.", "The dispersion's lines are in the reciprocal axes of the conventional cell, and run from Γ up to the wave that doubles the primitive cell. A point with * is interpolated, which is least sure for the lowest branches, and can make a real mode imaginary. At ζ = 0 the longitudinal modes have their shift for that direction. Only the lowest and the highest modes are listed, and … stands for the rest.", "A negative frequency is an imaginary one.", "Wavevectors q are in the reciprocal axes of the conventional cell.", "The remaining notes are on the crystal's structure and ground state.", "r²SCAN can choose the wrong magnetic order, or give one to a crystal that really has none."], "caution": "Some of these results are doubtful; see the notes after them.", "structure": {"cell": {"a": 8.509, "c": 21.642}, "sites": [["Ca", "6a", 0, 0, -0.0009], ["Cu", "6a", 0, 0, 0.1435], ["Ti", "6a", 0, 0, 0.3506], ["P", "18b", 0.0435, 0.3794, 0.4124], ["O", "18b", 0.0273, 0.209, 0.6866], ["O", "18b", 0.0306, 0.1913, 0.4121], ["O", "18b", 0.1537, 0.4734, 0.471], ["O", "18b", 0.1683, 0.4808, 0.7482]], "relaxed_in": "r²SCAN", "starting_structure": "a calculated one from the Materials Project"}, "values": {"has_imaginary_modes": true, "most_imaginary_frequency_cm-1": -25, "most_imaginary_at": "Γ", "highest_frequency_cm-1": 1208, "optical_frequencies_at_gamma_cm-1": [-25, 82, 82, 104, 104, 116, 119, 119, 129, 129, 132, 153, 153, 159, 171, 171, 175, 181, 181, 185, 197, 197, 198, 198, 200, 204, 219, 219, 233, 244, 246, 246, 258, 258, 270, 277, 284, 284, 293, 303, 303, 307, 323, 323, 328, 328, 344, 355, 359, 359, 374, 374, 374, 407, 407, 416, 416, 418, 419, 447, 447, 447, 458, 515, 515, 525, 525, 529, 532, 532, 533, 547, 550, 550, 563, 628, 629, 629, 650, 650, 673, 935, 935, 944, 944, 971, 990, 990, 999, 999, 1005, 1018, 1018, 1031, 1031, 1040, 1054, 1077, 1090, 1090, 1096, 1096, 1134, 1166, 1187], "highest_longitudinal_frequency_at_gamma_cm-1": 1208, "frequencies_at_zone_boundary_cm-1": {"q = (0, 1/2, 1)": [54, 66, 74, 83, 89, 94, 100, 102, 106, 115, 116, 124, 124, 126, 134, 136, 140, 149, 155, 165, 170, 185, 187, 190, 197, 201, 207, 216, 217, 222, 231, 240, 247, 247, 255, 256, 265, 271, 273, 285, 296, 297, 304, 310, 315, 316, 321, 327, 334, 341, 344, 363, 365, 371, 381, 388, 389, 404, 413, 418, 431, 435, 438, 447, 450, 456, 509, 519, 520, 524, 530, 533, 533, 545, 546, 547, 556, 569, 633, 636, 644, 646, 653, 658, 935, 943, 944, 956, 974, 986, 994, 1001, 1008, 1010, 1016, 1023, 1029, 1033, 1053, 1058, 1085, 1086, 1092, 1095, 1119, 1142, 1177, 1201], "q = (1/2, 0, 1/2)": [59, 59, 79, 79, 90, 90, 99, 99, 105, 105, 120, 120, 133, 133, 140, 140, 157, 157, 178, 178, 183, 183, 187, 187, 190, 190, 200, 200, 218, 218, 223, 223, 236, 236, 256, 256, 268, 268, 273, 273, 304, 304, 311, 311, 323, 323, 326, 326, 343, 343, 352, 352, 359, 359, 386, 386, 407, 407, 412, 412, 434, 434, 445, 445, 453, 453, 515, 515, 522, 522, 529, 529, 540, 540, 549, 549, 559, 559, 635, 635, 644, 644, 656, 656, 937, 937, 953, 953, 976, 976, 997, 997, 1004, 1004, 1026, 1026, 1036, 1036, 1061, 1061, 1083, 1083, 1093, 1093, 1137, 1137, 1181, 1181], "q = (0, 0, 3/2)": [61, 61, 70, 70, 70, 70, 103, 103, 103, 103, 135, 135, 137, 137, 137, 137, 168, 168, 168, 168, 176, 176, 191, 191, 203, 203, 209, 209, 209, 209, 237, 237, 237, 237, 264, 264, 269, 269, 269, 269, 287, 287, 310, 310, 317, 317, 317, 317, 335, 335, 335, 335, 387, 387, 387, 387, 400, 400, 432, 432, 433, 433, 433, 433, 454, 454, 523, 523, 523, 523, 532, 532, 546, 546, 546, 546, 560, 560, 639, 639, 639, 639, 659, 659, 937, 937, 937, 937, 995, 995, 995, 995, 998, 998, 1026, 1026, 1026, 1026, 1059, 1059, 1093, 1093, 1093, 1093, 1118, 1118, 1197, 1197]}, "dispersion_cm-1": {"(ζ, 0, 0)": {"ζ = 0": [-25, 0, 0, 0, 82, 82, 104, 104, 116, 119, 121, 129, 130, 132, 153, 157, 159, 171, "…", 1096, 1123, 1134, 1166, 1187], "ζ = 3/4*": [52, 60, 70, 79, 83, 91, 95, 95, 108, 115, 121, 129, 130, 136, 138, "…", 1094, 1115, 1135, 1183, 1198], "ζ = 3/2": [54, 66, 74, 83, 89, 94, 100, 102, 106, 115, 116, 124, 125, 126, 134, "…", 1095, 1119, 1142, 1177, 1201]}, "(ζ, ζ, 0)": {"ζ = 0": [-25, 0, 0, 0, 82, 82, 104, 104, 116, 119, 121, 129, 130, 132, 153, 157, 159, 171, "…", 1096, 1123, 1134, 1166, 1187], "ζ = 1/3*": [39, 67, 73, 80, 81, 89, 91, 105, 105, 110, 117, 122, 126, 130, 138, "…", 1095, 1128, 1142, 1179, 1190], "ζ = 1/2": [54, 66, 74, 83, 89, 94, 100, 102, 106, 115, 116, 124, 125, 126, 134, "…", 1095, 1119, 1142, 1177, 1201]}, "(0, 0, ζ)": {"ζ = 0": [-25, 0, 0, 0, 82, 82, 104, 104, 119, 119, 120, 129, 129, 132, 153, 153, 160, 171, 171, 176, 181, 181, 185, 197, 197, "…", 1090, 1090, 1096, 1096, 1134, 1166, 1208], "ζ = 3/4*": [15, 46, 46, 74, 74, 86, 95, 95, 106, 121, 121, 131, 132, 132, 144, 144, 161, 167, 167, 174, 177, 177, 187, "…", 1091, 1095, 1095, 1135, 1177, 1207], "ζ = 3/2": [61, 61, 70, 70, 70, 70, 103, 103, 103, 103, 135, 135, 137, 137, 137, 137, 168, 168, 168, 168, 176, 176, 191, 191, 203, 203, 209, 209, 209, 209, 237, 237, 237, 237, 264, 264, 269, 269, 269, 269, 287, 287, 310, 310, "…", 1026, 1026, 1026, 1026, 1059, 1059, 1093, 1093, 1093, 1093, 1118, 1118, 1197, 1197]}}, "density_of_states": {"bin_width_cm-1": 100, "percent_of_modes": [7, 17, 15, 14, 9, 11, 6, 0, 0, 7, 11, 4, 0], "percent_imaginary": "<0.1"}, "mean_frequency_cm-1": null, "zero_point_energy_meV_per_atom": null, "vibrational_entropy_J_per_K_mol_atoms": null, "isochoric_heat_capacity_J_per_K_mol_atoms": null}, "ground_state": {"method": "r²SCAN", "program": "our DFT code", "energy_above_hull_meV_per_atom": 48, "magnetic_order": "antiferromagnetic"}, "notes_on_the_results": {"notes": ["There are imaginary modes at 1 of the 4 wavevectors that were calculated. The lowest calculated mode is 25i cm⁻¹ at Γ. It has 100% of its kinetic energy on O, and moves the atoms mostly perpendicular to c. O moves furthest. So the crystal would probably distort at 0 K, unless zero-point motion prevents it. Heat can make such a structure stable, which harmonic phonons can't show.", "The sums over the modes don't count as values, since they need every mode to be real. With every imaginary mode taken as a real one of the same size, the sums over the zone give a mean frequency of 479 cm⁻¹, a zero-point energy of 89.1 meV per atom, and at 298 K an entropy of 16.8 and a heat capacity of 16.5 J/(K·mol of atoms). The lowest gap in the spectrum runs from 461 to 509 cm⁻¹.", "The forces are those of its calculated antiferromagnetic order at 0 K.", "The remaining notes are on the crystal's structure and ground state.", "Without a U, the gap in r²SCAN of a compound with moments on an open d shell can be several times too narrow."]}, "run_times": {"this_property": ["Our DFT code, r²SCAN single point, 163 runs (spin-polarised): from 39 s (36 atoms, 128 k-points) to 11 min (72 atoms, 64 k-points) on 16 vCPUs, summing to 11 h.", "Our DFT code, PBEsol+U single point (36 atoms, 3×3×3 k-mesh, spin-polarised): 43 s on 4 vCPUs (Intel Xeon).", "Our DFT code, PBEsol+U single point, 2 runs (36 atoms, spin-polarised): 41 s (128 k-points) and 63 s (108 k-points) on 16 vCPUs (Intel Xeon).", "Our DFT code, PBEsol+U relaxation (36 atoms, 50 k-points, spin-polarised, 6 steps): 43 s on 16 vCPUs (Intel Xeon).", "Our DFT code, PBEsol+U single point with band energies, 2 runs (36 atoms, 108 k-points, spin-polarised): 96 s (bands at 68 k-points) and 1.9 min (bands at 25 k-points) on 16 vCPUs (Intel Xeon).", "Our DFT code, PBEsol+U DFPT permittivity and Born charges with their ground state (36 atoms, 108 k-points, 384-point k-mesh for the field's response in a reduced basis, spin-polarised): 29 min on 32 vCPUs (Intel Xeon).", "phonopy, phonon spectrum and thermal properties from given force constants (36 atoms): 13 s on 4 vCPUs (AMD EPYC).", "phonopy, phonon density of states from given force constants (36 atoms): 6 s on 4 vCPUs (AMD EPYC).", "phonopy, phonon dispersion from given force constants (36 atoms): 2 s on 4 vCPUs (AMD EPYC).", "Together these used 188 vCPU-hours."]}}